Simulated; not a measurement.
{"formula": "BaSi2O5", "space_group": "Pnma", "property": "relaxed structure and ground state", "method": {"name": "r²SCAN+rVV10", "program": "dft", "in_general": "The crystal is relaxed with density functional theory in a plane-wave PAW code, using r²SCAN+rVV10, with spin. That is r²SCAN, a meta-GGA functional, with the nonlocal rVV10 term for dispersion forces. DFT starts from a learned potential's guess (PET-MAD or PET-OMat) where that lies near the starting structure, and from the starting structure too where the guess goes far. A few collinear magnetic orders are tried wherever a moment survives, and the relaxation keeps the starting symmetry unless such an order lowers it. All this is at 0 K, for perfectly ordered crystals, without zero-point energy, spin–orbit coupling or a Hubbard U."}, "values": {"volume_Å3_per_atom": 14.84, "density_g_per_cm3": 3.83, "formation_energy_eV_per_atom": -3.214, "cohesive_energy_eV_per_atom": 6.48, "band_gap_eV": 5.44, "least_direct_gap_eV": 5.6, "magnetic_order": "none"}, "structure": {"cell": {"a": 13.497, "b": 7.666, "c": 4.588}, "sites": [["Ba", "4c", 0.043, 0.25, 0.2142], ["Si", "8d", 0.183, 0.5483, 0.6301], ["O", "4c", 0.3394, 0.25, 0.03], ["O", "8d", 0.0861, 0.0374, 0.7585], ["O", "8d", 0.2188, 0.0573, 0.3387]], "relaxed_in": "r²SCAN+rVV10", "starting_structure": "a measured one from the Crystallography Open Database", "before_relaxation": {"space_group": "Pnma", "cell": {"a": 13.53, "b": 7.69, "c": 4.63}, "sites": [["Ba", "4c", 0.045, 0.25, 0.213], ["Si", "8d", 0.183, 0.55, 0.637], ["O", "4c", 0.348, 0.25, 0.02], ["O", "8d", 0.084, 0.03, 0.772], ["O", "8d", 0.22, 0.06, 0.354]]}}, "measured": ["Measured at an unlisted temperature: a = 13.530 Å, b = 7.690 Å and c = 4.630 Å (Douglass, American Mineralogist 43, 517, 1958; COD 9000082). The relaxed volume is 1.5% smaller. In the measured cell, the relaxed fractional coordinates put every atom within 0.13 Å of its measured place."], "notes_on_the_results": {"notes": ["Relaxed BaSi₂O₅: space group Pnma, 32 atoms in the primitive cell, 14.84 Å³ per atom, 3.83 g/cm³", "Neighbours: Ba has 9 O at 2.71 to 3.04 Å. Si has 4 O (1 at 1.58 and 3 at 1.64 Å) [SiO₄ tetrahedron, angles 105 to 118°]. O1 has 2 Si at 1.64 Å (141° apart) and 1 Ba at 2.99 Å. O2 has 1 Si at 1.58 Å and 3 Ba (1 at 2.71, 1 at 2.81 and 1 at 3.04 Å). O3 has 2 Si at 1.64 Å (134° apart) and 1 Ba at 2.85 Å. The shortest Si–Si distance is 3.01 Å and Ba–Si 3.49 Å.", "DFT ends in this structure both from the starting structure and from a learned potential's guess.", "Formation energy: −3.214 eV per atom, from bcc Ba (space group Im-3m), Si (space group Fd-3m) and O₂ molecules.", "Magnetism: no moments survive from a start with parallel spins.", "Band gap (r²SCAN+rVV10): 5.44 eV, indirect, from the zone-boundary point k = (0, 0.5, 0) to Γ. The least direct gap is 5.60 eV, at Γ. Here k is in the reciprocal axes of the conventional cell."]}, "run_times": {"this_calculation": ["The learned potential PET-MAD, first guess at the structure, which DFT may not use (32 atoms): 14 s on 4 vCPUs (AMD EPYC).", "r²SCAN+rVV10 single point, 3 runs (32 atoms): from 8 s (120 k-points) to 19 s (24 k-points, spin-polarised) on 16 vCPUs, summing to 40 s.", "r²SCAN+rVV10 relaxation, 2 runs (32 atoms): 18 s (12 k-points, 6 steps) and 21 s (24 k-points, 7 steps) on 16 vCPUs (AMD EPYC).", "r²SCAN+rVV10 single point with band energies, 2 runs (32 atoms, 24 k-points): 5 s (bands at 8 k-points) and 24 s (bands at 45 k-points) on 16 vCPUs (AMD EPYC).", "Together these used 30 vCPU-minutes."]}}